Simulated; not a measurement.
{"title": "Br• breaking the Si–Si back bond of (*Si)₂SiF₂, on Si(100)-(2×1), with one F on each dimer atom (after 1 F₂)", "sort": "a radical's attack on a back bond", "process": "chemical etching, by neutral molecules or atoms in a vacuum, with no ions, light or solvent", "equation": "(*Si)₂SiF₂ + Br(g) → (*Si)SiBrF₂ + *Si•", "notation": "A star marks an atom that is bound to the rest of the solid, a dot a dangling bond, and (g) one molecule or atom in the gas.", "surface": "Si(100)-(2×1), with one F on each dimer atom. The surface had already been through (*Si)₂(*SiF)SiF + F₂(g) → (*Si)₂SiF₂ + *SiF₂. Each earlier step gave the lowest such product that a search found, whatever its barrier.", "molecules": ["Br, bromine atom"], "series": [{"series": "A radical breaks one of a surface atom's bonds (the surface: Si(100)-(2×1), with one F on each dimer atom; the site: 1; the bond: to *Si (a back bond); the atom's end groups: F₂; the atom's bonds to the solid: 2; the atom that the radical attacks: the reacting one; the earlier steps: 1 × F₂)", "what_changes": "the etchant", "here": "Br"}, {"series": "A radical breaks one of a surface atom's bonds (the etchant: Br; the atom's end groups: F₂; the atom's bonds to the solid: 2; the atom that the radical attacks: the reacting one; the earlier steps: 1 × F₂; the kind of bond: one to the solid)", "what_changes": "the surface and its site", "here": "Si(100)-(2×1), with one F on each dimer atom; site 1; (*Si)₂SiF₂; bond to *Si (a back bond)"}, {"series": "A radical breaks one of a surface atom's bonds (the etchant: Br; the surface: Si(100)-(2×1), with one F on each dimer atom; the site: 1; the atom's end groups at first: F; the atom that the radical attacks: the reacting one; the kind of bond: one to the solid; the earlier steps' gas: F₂)", "what_changes": "the number of earlier steps on that atom", "here": "1, (*Si)₂SiF₂, bond to *Si (a back bond)"}], "method": {"slab": "The slab was cut from the bulk crystal, with 7 atomic layers and an H-capped back. The lowest 2 layers and their H are held. For this record DFT relaxed all but the 32 held atoms of the slab's 82 (Si₅₆H₁₆F₁₀), in a periodic cell of 10.87 by 10.87 Å at 90° (1.18 nm²) that is 25 Å high.", "dft": "Plane-wave PAW DFT, with a cutoff of 570 eV (around which the plane waves fade out), a 2×2 mesh of k-points shifted from Γ by 0.5 and 0.5 of a step, Gaussian smearing of 0.01 eV and a dipole correction. Each gas is one molecule in a box, at the same cutoff. Structures were converged on r²SCAN+rVV10's own forces, to 0.03 eV/Å unless a doubt says otherwise, by our optimiser, in which a learned potential only chooses the next point. Each energy is then a single point with a search for lower electronic states, magnetic ones included. The values in HSE06-D3(BJ), rev-vdW-DF2 and RPBE are such single points on r²SCAN+rVV10's structures, and not those methods' own minima or saddles. RPBE has no dispersion term, so can put a state that dispersion binds, as it does a large adsorbed molecule, far too high. The values on a finer k-mesh are single points on the same structures.", "search": "Paths were searched with the potential PET-MAD (PET-MAD-S 1.6, learned from r²SCAN without spin), with D3(BJ) added. From 2 choices of reacting atoms it relaxed 98 poses with the bonds half made, tried to climb from 4 of them to saddles, and drove the bonds from 10 other starts, and found 14 paths, repeats included. The lowest paths, if any, were then tried in DFT. A lower path, or another reaction altogether, may exist. Any barrier between the gas and the path's start wasn't searched for in DFT. Beside those counts, a second search from 24 new starts, with another learned potential, offered DFT no further path. Paths that begin after some other reaction were refused. The lowest product was also sought by a second search, from new starts. Products with no other broken bond were also sought from every side of the bond. DFT's best path from those searches strayed from the named mechanism, with its top at -0.89 eV from the reactants apart in r²SCAN+rVV10. In a further try DFT led the etchant to the bond along 5 open lines, which PET-MAD had helped to choose. On a line, one of the etchant's atoms was held near points 0.2 Å apart while the rest relaxed roughly, and was then let go. Saddles were sought freely from the humps of any line that ended as asked. Of 5 starts, 5 gave the step's new bonds with no other change, and none took the etchant to another atom or bond. The path that is given came from that try.", "clusters": "A value “on a cluster” is the slab's in HSE06-D3(BJ), plus the named method's less HSE06-D3(BJ)'s on H12BrF2Si6, which is cut from each structure around the reacting atoms, with H on its 12 cut bonds. A gas is its own cluster. Those runs are the DFT code's, all-electron and scalar-relativistic, with the functionals in x2c-TZVPPall with added diffuse functions, and with no counterpoise correction. CCSD(T) is on restricted Hartree–Fock orbitals, with a frozen core and frozen natural orbitals, in x2c-TZVPPall, and MP2 adds the step to x2c-QZVPPall with diffuse functions, without extrapolating. Whatever the cluster leaves out, such as most of a molecule's binding by dispersion, stays the hybrid's. As a test of the cut, the change from r²SCAN+rVV10 to HSE06-D3(BJ) in the reaction energy differs by 0.07 eV between cluster and slab, or 5% of that value. The lowest product has a cluster of its own, around its reacting atoms and any other changed bonds, which is cut from the surface before the step too. No test of that cut is given.", "zero_point_terms": "They are harmonic, from the vibrations of 9 atoms at and around the reacting bonds, with all the others held.", "warnings": "The optimiser's points go through the program's interface for dynamics, which can warn of a trajectory's energy whenever the search jumps to an unrelated structure. A real change of electronic state at a given structure shows against its single point, and is then listed as a doubt."}, "known_errors": ["For five abstractions of H from silanes and germane by H or Br atoms in the gas, whose measured activation energies are 0.03 to 0.22 eV, r²SCAN+rVV10 and HSE06-D3(BJ) gave no barrier, and CCSD(T) on r²SCAN+rVV10's paths was 67% too low, so all missed our mark. The highest step of one atom's removal didn't predict the measured activation energies of eight whole etches of Si and SiO₂, and missed our mark. Three of those, all by halogens or their atoms, had a stage for which no path to a stable product was found, and the other five were off by 0.8 eV on average (about 80%).", "In a random 44 steps with a whole barrier, a harder search from another seed moved that by a mean 0.04 eV (3%), and lowered no highest saddle by over 0.05 eV, but in two it found only a barrier 0.3 or 0.5 eV (5 or 48%) higher. Of eight with a partial or stray path, it lowered one by 1.05 eV (75% of those barriers' mean). Of 11 with no barrier, it gave a saddle in one. ", "Energies are electronic ones, extrapolated to no smearing, with no zero-point, thermal or entropy terms and no spin–orbit coupling. They hold for this slab and coverage, and the slab's size wasn't varied for this case.", "A surface that earlier steps prepared may not be in its lowest form. "], "doubts": ["Semilocal DFT spreads an unpaired electron too widely, which usually lowers a radical's barriers, and can remove them.", "Spin–orbit coupling is left out. It lowers a free halogen atom more than a bound one, so energies from the gas are too low, slightly for Cl and most for I.", "Some of these results are doubtful; see the notes after them."], "reacting_bonds": {"mechanism_searched": "The radical binds to the reacting Si atom, and the bond parts. An attack on the bond's other atom is another step.", "site_and_mechanism": "directly", "bonds_to_form": ["Si49–Br83"], "bonds_to_break": ["Si49–Si41"]}, "outcome": "No barrier was found along this path. DFT followed it to the reacted state. It starts 0.11 eV below the reactants apart, with the gas's nearest atom 3.7 Å from one of the surface's. The etchant was led in along one line, and was let go 2.7 Å from the atom at which it was aimed. From any point to a later one the energy rose by no more than 0.02 eV. A free etchant may well be drawn to another atom first.", "values": [{"quantity": "barrier from the path's start to its end", "definition": "No saddle was found, in r²SCAN+rVV10. The other methods didn't test that.", "eV": {"r²SCAN+rVV10": 0.0}}, {"quantity": "reaction energy", "definition": "The energy of the path's end less that of the reactants apart. It's negative where the step releases energy. The product is the minimum in which this path ends, and may not be the lowest.", "eV": {"r²SCAN+rVV10": -1.49, "CCSD(T) on a cluster": -1.31, "HSE06-D3(BJ)": -1.41, "rev-vdW-DF2": -1.39, "RPBE": -0.87, "ωB97M-V on a cluster": -1.31, "r²SCAN+rVV10 on a finer k-mesh": -1.49}, "agreement": "The slab's 3 methods with dispersion agree on the sign, and span 0.10 eV, or 7% of r²SCAN+rVV10's value. RPBE, without dispersion, has the same sign as r²SCAN+rVV10.", "zero_point_term_to_add_eV": {"r²SCAN+rVV10": 0.02}}, {"quantity": "reaction energy to the lowest product found", "definition": "The same equation's energy, to the lowest product of a separate search over sites and conformers, which a learned potential proposed and DFT relaxed. No path to that product was calculated. This case's series take this value. Its route or site: directly. In it Si41 is bonded to Si37, Si50 and Si34; Si49 is bonded to F81, F73, Br83 and Si48; Br83 is bonded to Si49.", "eV": {"r²SCAN+rVV10": -1.54, "CCSD(T) on a cluster": -1.33, "HSE06-D3(BJ)": -1.46, "rev-vdW-DF2": -1.45, "RPBE": -0.98, "ωB97M-V on a cluster": -1.35, "r²SCAN+rVV10 on a finer k-mesh": -1.54}, "agreement": "The slab's 3 methods with dispersion agree on the sign, and span 0.09 eV, or 6% of r²SCAN+rVV10's value. RPBE, without dispersion, has the same sign as r²SCAN+rVV10."}], "states": {"about": "All of these are r²SCAN+rVV10's, unless a key names another method. An atom's number is its place in the cell, and a bonded neighbour is any atom within about 1.3 times the sum of the covalent radii, which at a saddle can be a mere contact. Energies count from the surface before the step, with any arriving gas far away. Bader's charges are left out where their basins were doubtful, and on a slab with covalent bonds between like atoms, where their signs can mislead. Löwdin's are on another scale, and are too positive by the electrons that their orbitals miss, as their mean shows. Atoms' moments are Hirshfeld's. A slab's gap and edges are those of the whole thin slab at its k-points, surface states and underside included, so they aren't the material's own. Those points omit Γ, so they can overstate even the slab's gap, and serve only to compare states. The dipole is the whole cell's, and is positive where its positive end is on top.", "in_order": [{"state": "the surface before the step", "is": "a minimum", "lengths_Å": {"Si49–Si41": 2.35}, "bonded_neighbours_Å": {"Si41": "Si49 2.35, Si37 2.35, Si50 2.36, Si34 2.37", "Si49": "F81 1.58, F73 1.60, Si48 2.35, Si41 2.35"}, "loewdin_charges_e": {"Si41": -0.11, "Si49": 1.25, "mean of all atoms": 0.04}, "gap_eV": {"r²SCAN+rVV10": 1.44, "HSE06-D3(BJ)": 1.9}, "band_edges_from_the_vacuum_eV": {"r²SCAN+rVV10": {"highest_filled": -6.73, "lowest_empty": -5.29}, "HSE06-D3(BJ)": {"highest_filled": -7.11, "lowest_empty": -5.21}}, "dipole_e_Å": -1.02}, {"state": "the arriving gas", "is": "an atom of Br", "bonded_neighbours_Å": {"Br83": "none"}, "loewdin_charges_e": {"Br83": 0.01, "mean of all atoms": 0.01}, "moments_muB": {"molecule": 1.0, "Br83": 1.0}}, {"state": "the path's start", "is": "no minimum, but the outer end of the line along which the etchant was led", "energy_eV": -0.11, "lengths_Å": {"Si49–Br83": 4.45, "Si49–Si41": 2.34}}, {"state": "the path's end", "is": "a minimum", "energy_eV": -1.49, "lengths_Å": {"Si49–Br83": 2.18, "Si49–Si41": 3.46}, "bonded_neighbours_Å": {"Si41": "Si37 2.31, Si50 2.32, Si34 2.34", "Si49": "F81 1.58, F73 1.60, Br83 2.18, Si48 2.36", "Br83": "Si49 2.18"}, "loewdin_charges_e": {"Si41": -0.01, "Si49": 1.35, "Br83": -0.1, "mean of all atoms": 0.05}, "moments_muB": {"cell": 1.0, "Si41": 0.5}, "gap_eV": {"r²SCAN+rVV10": 0.83, "HSE06-D3(BJ)": 1.18}, "dipole_e_Å": -0.9}]}, "structures": {"about": "Positions in Å of the reacting groups and the atoms that hold them, with the vacuum along +z. The minima and saddles are r²SCAN+rVV10's. The slab is periodic in its plane, so two bonded atoms may be printed a cell apart.", "the path's start": "Si34 2.73 8.19 12.43; Si37 5.41 5.40 12.29; Si41 4.14 6.79 13.70; Si48 1.37 4.01 13.73; Si49 2.59 5.58 14.97; Si50 5.95 7.67 14.95; F73 1.51 6.67 15.44; F81 3.22 5.01 16.30; Br83 0.76 5.21 19.01", "the path's end": "Si34 2.71 8.16 12.40; Si37 5.44 5.40 12.25; Si41 4.20 6.81 13.60; Si48 1.33 4.02 13.85; Si49 1.84 5.40 15.69; Si50 5.91 7.65 14.94; F73 1.87 6.95 15.30; F81 3.19 5.15 16.46; Br83 0.17 5.26 17.10"}, "notes_on_the_results": {"doubts": ["A lower electronic state turned up at the path's end, and was relaxed there. The path itself was followed in a higher one."]}, "run_times": ["search for the lowest product with the learned potential PET-MAD and D3(BJ), 2 runs (82 to 83 atoms): 156 to 282 s each on 16 vCPUs (AMD EPYC, Intel Xeon).", "r²SCAN+rVV10 relaxation, with the learned potential PET-MAD choosing the steps, 16 runs (80 to 83 atoms): 31 to 2,319 s each on 16 vCPUs (AMD EPYC, Intel Xeon).", "r²SCAN+rVV10 single point, with a search for lower electronic states, 24 runs (80 to 83 atoms): 46 to 1,276 s each on 16 vCPUs (AMD EPYC, Intel Xeon, Intel Xeon 6975P-C).", "r²SCAN+rVV10 relaxation of a molecule in the DFT code, with the learned potential PET-MAD choosing the steps, 2 runs (1 to 2 atoms): 16 to 313 s each on 8 vCPUs (AMD EPYC, AMD EPYC 9755).", "r²SCAN+rVV10 single point of a molecule in the DFT code, with a search for lower electronic states, 3 runs (1 to 2 atoms): 18 to 406 s each on 8 vCPUs (AMD EPYC, AMD EPYC 9755, Intel Xeon).", "relaxations with the learned potential PET-MAD and D3(BJ) (82 atoms): 104 s on 8 vCPUs (Intel Xeon).", "search for the step's paths with the learned potential PET-MAD and D3(BJ) (83 atoms): 970 s on 16 vCPUs (AMD EPYC).", "starts for a second search with the learned potential PET-MAD and D3(BJ) (83 atoms): 123 s on 8 vCPUs (AMD EPYC).", "searches for saddles and their ends with a learned potential, and not DFT (83 atoms): 190 s on one shared H100.", "r²SCAN+rVV10 search for saddles and their ends in the DFT code, with the learned potential PET-MAD choosing the steps (83 atoms): 5,873 s on 16 vCPUs (AMD EPYC).", "first guesses at the step's saddles with the learned potential PET-MAD and D3(BJ) (83 atoms): 113 s on 16 vCPUs (Intel Xeon).", "relaxations with a learned potential, and not DFT (83 atoms): 23 s on one shared H100.", "checks of the proposed structures with the learned potential PET-MAD and D3(BJ) (83 atoms): 24 s on 8 vCPUs (AMD EPYC).", "rev-vdW-DF2 single point, with a search for lower electronic states, 3 runs (82 to 83 atoms): 32 to 106 s each on 16 vCPUs (AMD EPYC, Intel Xeon, Intel Xeon 6975P-C).", "RPBE single point, with a search for lower electronic states, 3 runs (82 to 83 atoms): 34 to 111 s each on 16 vCPUs (AMD EPYC, Intel Xeon).", "HSE06-D3(BJ) single point, with a search for lower electronic states, 2 runs (83 atoms): 17 to 27 s each on one H100.", "rev-vdW-DF2 single point of a molecule in the DFT code, with a search for lower electronic states (1 atoms): 193 s on 8 vCPUs (AMD EPYC 9755).", "RPBE single point of a molecule in the DFT code, with a search for lower electronic states (1 atoms): 119 s on 8 vCPUs (Intel Xeon).", "HSE06-D3(BJ) single point of a molecule in the DFT code, with a search for lower electronic states (1 atoms): 175 s on 8 vCPUs (Intel Xeon).", "HSE06-D3(BJ) single point, with a search for lower electronic states (82 atoms): 24 s on one H200.", "rev-vdW-DF2 single points on 3 structures in the DFT code, with a search for lower electronic states (83 atoms): 261 s on 16 vCPUs (Intel Xeon).", "RPBE single points on 3 structures in the DFT code, with a search for lower electronic states (83 atoms): 237 s on 16 vCPUs (Intel Xeon 6975P-C).", "HSE06-D3(BJ) single points on 3 structures in the DFT code, with a search for lower electronic states (83 atoms): 46 s on one H100.", "r²SCAN+rVV10 single points on 3 structures in the DFT code, with a search for lower electronic states (83 atoms): 841 s on 16 vCPUs (AMD EPYC).", "r²SCAN+rVV10 force constants by finite differences in the DFT code, 6 runs (82 to 83 atoms): 300 to 2,332 s each on 16 vCPUs (AMD EPYC, Intel Xeon).", "r²SCAN+rVV10 force constants by finite differences in the DFT code (1 atoms): 215 s on 8 vCPUs (AMD EPYC 9755).", "search for open lines to the bond with the learned potential PET-MAD and D3(BJ) (83 atoms): 448 s on 16 vCPUs (Intel Xeon).", "r²SCAN+rVV10 search for a direct attack in the DFT code, with the learned potential PET-MAD choosing the steps, 5 runs (83 atoms): 1,397 to 9,755 s each on 16 vCPUs (AMD EPYC, Intel Xeon).", "search for an intact product with the learned potential PET-MAD and D3(BJ) (83 atoms): 206 s on 16 vCPUs (Intel Xeon).", "single points of a molecule or a capped cluster in HSE06-D3(BJ), ωB97M-V, r²SCAN+rVV10, in a triple-zeta basis, in the DFT code, 4 runs (1 to 21 atoms): 3 to 48 s each on 8 vCPUs (AMD EPYC, Intel Xeon).", "CCSD(T) of a molecule or a capped cluster in a triple-zeta basis, with MP2 in a quadruple-zeta one, in the DFT code (20 atoms): 152 s on 16 vCPUs (Intel Xeon).", "CCSD(T) of a molecule or a capped cluster in a triple-zeta basis, with MP2 in a quadruple-zeta one, in the DFT code (1 atoms): 4 s on 8 vCPUs (AMD EPYC).", "CCSD(T) of a molecule or a capped cluster in a triple-zeta basis, with MP2 in a quadruple-zeta one, in the DFT code, 2 runs (21 atoms): 401 to 517 s each on 32 vCPUs (AMD EPYC)."]}